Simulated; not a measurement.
{"series": "Capture at the levels of C_O in rock-salt MgO", "what_changes": "the charge", "about": "These values are gathered from the members' own records, and the series may have further members that aren't given here. A pair of members is compared in the methods that have both. The methods disagree on it if two put it in opposite orders, each by more than any stated margin, and it's otherwise too close to tell if one is within that margin. Signs are counted likewise. A percentage is null where the mean size is within the margin. Agreement between methods doesn't show that they're right.", "quantities": [{"quantity": "the level above the valence band, in eV"}, {"quantity": "the mean of the two charges' relaxation energies, in eV", "methods_and_checks": ["DFT, in supercells of 120 to 224 sites, with the screened hybrid HSE06, r²SCAN with 1/ε∞ of exact exchange (DD-r²SCAN), the middle-range hybrid HISS and plain r²SCAN. Each has its own band edges and its own curves, along the line between the two charges' minima. A small v is a vacancy. These missed their lab check: 20 in HSE06, mostly in GaN, were too large by 0.17 eV on average (53% of their mean), as an offset and not a factor, though changes within a host were good to 28%."], "members": [{"member": "(+6/+5)", "note": "+5 is never the stable charge. Its own record has further notes. In C_O(+6), C has left its site. In C_O(+5), C has left its site. r²SCAN's rests on an extended curve.", "HSE06": 2.19, "DD-r²SCAN": 2.43, "HISS": 2.45, "r²SCAN": 2.13}, {"member": "(+5/+4)", "note": "+5 is never the stable charge. Its own record has further notes. In C_O(+5), C has left its site. In C_O(+4), C has left its site. r²SCAN's rests on an extended curve.", "HSE06": 1.7, "DD-r²SCAN": 1.85, "HISS": 1.87, "r²SCAN": 1.63}, {"member": "(+4/+3)", "note": "+3 is never the stable charge. Its own record has further notes. In C_O(+4), C has left its site. In C_O(+3), C has left its site.", "DD-r²SCAN": 2.7, "HISS": 2.72, "r²SCAN": 2.45}, {"member": "(+2/+1)", "note": "+2 is never the stable charge. Its own record has further notes. HSE06's, DD-r²SCAN's, HISS's and r²SCAN's rest on an extended curve.", "HSE06": 4.25, "HISS": 4.21}, {"member": "(+1/0)", "HSE06": 1.19, "DD-r²SCAN": 1.29, "HISS": 1.3}, {"member": "(0/-1)", "note": "Its own record has further notes. DD-r²SCAN's rests on an extended curve.", "HSE06": 1.2, "DD-r²SCAN": 1.27, "HISS": 1.28, "r²SCAN": 1.16}, {"member": "(-1/-2)", "note": "Its own record has further notes. DD-r²SCAN's rests on an extended curve.", "HSE06": 1.14, "DD-r²SCAN": 1.2, "HISS": 1.21}]}, {"quantity": "the classical barrier to capturing an electron, in eV, where the level is in the gap and the curves give one under 2.5", "methods_and_checks": ["DFT, in supercells of 120 to 224 sites, with the screened hybrid HSE06, r²SCAN with 1/ε∞ of exact exchange (DD-r²SCAN), the middle-range hybrid HISS and plain r²SCAN. Each has its own band edges and its own curves, along the line between the two charges' minima. A small v is a vacancy. These missed their lab check: half of 16 in HSE06 were 0.12 to 2.3 eV where the measured activation energy is under 0.09, so a high one doesn't show that the real capture is slow."], "members": [{"member": "(+6/+5)", "note": "+5 is never the stable charge. Its own record has further notes. In C_O(+6), C has left its site. In C_O(+5), C has left its site. HSE06's is over 2.5."}, {"member": "(+5/+4)", "note": "+5 is never the stable charge. Its own record has further notes. In C_O(+5), C has left its site. In C_O(+4), C has left its site. HSE06's is over 2.5."}, {"member": "(+4/+3)", "note": "+3 is never the stable charge. Its own record has further notes. In C_O(+4), C has left its site. In C_O(+3), C has left its site. HSE06's rests on an extended curve.", "HSE06": 0.0}, {"member": "(+2/+1)", "note": "+2 is never the stable charge. Its own record has further notes. HSE06's, HISS's and r²SCAN's rest on an extended curve.", "HSE06": 0.07, "HISS": 0.04, "r²SCAN": 0.02}, {"member": "(+1/0)", "note": "HSE06's, DD-r²SCAN's, HISS's and r²SCAN's rest on an extended curve."}, {"member": "(0/-1)", "note": "Its own record has further notes. HSE06's, DD-r²SCAN's, HISS's and r²SCAN's rest on an extended curve."}, {"member": "(-1/-2)", "note": "Its own record has further notes.", "HSE06": 0.06, "r²SCAN": 0.03}]}, {"quantity": "the classical barrier to capturing a hole, in eV, where the level is in the gap and the curves give one under 2.5", "methods_and_checks": ["DFT, in supercells of 120 to 224 sites, with the screened hybrid HSE06, r²SCAN with 1/ε∞ of exact exchange (DD-r²SCAN), the middle-range hybrid HISS and plain r²SCAN. Each has its own band edges and its own curves, along the line between the two charges' minima. A small v is a vacancy. These missed their lab check: half of 16 in HSE06 were 0.12 to 2.3 eV where the measured activation energy is under 0.09, so a high one doesn't show that the real capture is slow."], "members": [{"member": "(+6/+5)", "note": "+5 is never the stable charge. Its own record has further notes. In C_O(+6), C has left its site. In C_O(+5), C has left its site."}, {"member": "(+5/+4)", "note": "+5 is never the stable charge. Its own record has further notes. In C_O(+5), C has left its site. In C_O(+4), C has left its site.", "DD-r²SCAN": 0.07}, {"member": "(+4/+3)", "note": "+3 is never the stable charge. Its own record has further notes. In C_O(+4), C has left its site. In C_O(+3), C has left its site.", "HSE06": 0.0, "HISS": 0.03}, {"member": "(+2/+1)", "note": "+2 is never the stable charge. Its own record has further notes. HSE06's, DD-r²SCAN's, HISS's and r²SCAN's rest on an extended curve."}, {"member": "(+1/0)"}, {"member": "(0/-1)", "note": "Its own record has further notes. HSE06's, HISS's and r²SCAN's rest on an extended curve."}, {"member": "(-1/-2)", "note": "Its own record has further notes. HSE06's is over 2.5. r²SCAN's rests on an extended curve."}]}]}